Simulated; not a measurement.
{"formula": "Rb4Ce3NpS8", "space_group": "R-3m", "property": "relaxed structure and formation energy", "method": {"name": "r²SCAN+rVV10", "program": "dft", "known_error": "On compounds of Pa to Cm in our tests, with or without rVV10, it missed over 50 measured formation enthalpies by 0.07 to 0.08 eV per atom and 147 volumes by 2.2% on average."}, "notes": ["A learned potential took the relaxation's first steps, and DFT finished it. No distortion of lower symmetry was looked for, except any that an order of spins or orbitals brings, so the crystal may be unstable against one.", "The hull is built from a list of measured and predicted phases of these elements, in the same method. Most of those were relaxed by a learned potential and then loosely by DFT, which in a few left the potential's cell as it was.", "In our tests the cohesive energies of Th to Cm missed by up to 1 eV per atom.", "A label such as Rb1 counts that element's sites, in the structure's order.", "The formation energy is relative to bcc Rb, fcc Ce, α-Np and orthorhombic S₈.", "Our list of phases has no other structure of this formula, so none was compared.", "r²SCAN leaves the 4f electron of trivalent Ce at the Fermi level, which can make an insulator a metal. A partly filled 4f shell has several states in r²SCAN, and a calculation can end in one that is up to 0.1 eV per atom above the lowest.", "A partly filled 5f shell has several states in r²SCAN, and a calculation can end in one that is up to 0.1 eV per atom above the lowest, with another gap and another ranking of the magnetic orders.", "The moments on neptunium are the spins alone, without the orbital moment, which opposes the spin and is usually as large or larger. The real moments on neptunium, and their order, may be quite different, or they may vanish.", "Neptunium has no stable isotope, so this crystal is radioactive.", "r²SCAN+rVV10 can choose the wrong magnetic order, or give one to a crystal that really has none.", "The moment on Ce is the spin alone, without the orbital moment, which opposes the spin and is usually larger."], "caution": "Some of these results are doubtful; see the notes after them.", "structure": {"cell": {"a": 8.454, "c": 22.779}, "sites": [["Rb", "3a", 0, 0, 0], ["Rb", "9e", 0.5, 0, 0], ["Ce", "9d", 0.5, 0, 0.5], ["Np", "3b", 0, 0, 0.5], ["S", "6c", 0, 0, 0.2333], ["S", "18h", 0.165, 0.835, 0.5659]], "relaxed_in": "r²SCAN+rVV10", "before_relaxation": {"source": "a calculated one from the Alexandria database", "space_group": "R-3m", "cell": {"a": 8.426, "c": 23.043}, "sites": [["Rb", "3a", 0, 0, 0], ["Rb", "9e", 0.5, 0, 0], ["Ce", "9d", 0.5, 0, 0.5], ["Np", "3b", 0, 0, 0.5], ["S", "6c", 0, 0, 0.2322], ["S", "18h", 0.1647, 0.8353, 0.5646]]}}, "values": {"formation_energy_eV_per_atom": -2.078, "energy_above_hull_meV_per_atom": 0, "cohesive_energy_eV_per_atom": 4.95, "band_gap_eV": 0.68, "density_g_per_cm3": 4.44, "volume_Å3_per_atom": 29.37, "magnetic_order": "ferromagnetic", "kind_of_order_is_decided_in_this_method": false, "net_moment_μB_per_formula_unit": 7.0, "dimensions_of_bonding": 3, "is_polar": false, "nearest_neighbours_Å": {"Np–S": 2.84, "Ce–S": 2.87, "Rb–S": 3.34}, "neighbours": {"Rb1": "6 S at 3.37 Å [RbS₆ octahedron, angles 79 to 101°]", "Rb2": "6 S at 3.34 Å [RbS₆ octahedron, angles 78 to 102°]", "Ce": "6 S (2 at 2.87 and 4 at 2.88 Å) [CeS₆ octahedron, angles 84 to 96°]", "Np": "6 S at 2.84 Å [NpS₆ octahedron, angles 85 to 95°]", "S1": "3 Ce at 2.87 Å and 3 Rb at 3.34 Å", "S2": "1 Np at 2.84 Å, 2 Ce at 2.88 Å and 3 Rb (2 at 3.34 and 1 at 3.37 Å)"}, "lowest_mixture_of_other_formulas": [{"formula": "RbCeS2", "space_group": "R-3m", "share_of_atoms": 0.75, "formation_energy_eV_per_atom": -2.128, "structure_is_from": "the Materials Project"}, {"formula": "RbNpS2", "space_group": "R-3m", "share_of_atoms": 0.25, "formation_energy_eV_per_atom": -1.922, "structure_is_from": "Alexandria"}], "energy_above_that_mixture_meV_per_atom": -2}, "notes_on_the_results": {"notes": ["Through its 6 S, Ce shares edges with 4 Ce and 2 Np. Through its 6 S, Np shares edges with 6 Ce. That count leaves out Rb.", "The magnetic order is undecided, since the lowest states are too close to rank with confidence.", "The gap depends on the order: in r²SCAN+rVV10 and on the same k-points, another state, with opposed spins and no net moment, has a gap that is 0.07 eV wider.", "Whether the band gap is direct is left open, since the calculated cell is nearly 4 copies of a smaller one, whose bands it folds together. r²SCAN puts the filled 5f levels of neptunium too high and the empty ones too low, so the real gap may be much wider than r²SCAN's.", "Its bands and formation energy have no values with spin–orbit coupling, since the further runs for that didn't find the crystal's gap again, even without the coupling. In r²SCAN+rVV10 their gaps are 0.18 eV with it and none without it, on their own k-mesh."]}, "run_times": {"relaxation_and_ground_state": ["The learned potential PET-OMat, first guess at the structure, which DFT may not use (16 atoms): 7 s on 4 vCPUs (Intel Xeon).", "r²SCAN+rVV10 single point (16 atoms, 25 k-points, spin-polarised): 5.2 min on 4 vCPUs (Intel Xeon).", "r²SCAN+rVV10 single point, 12 runs (spin-polarised): from 45 s (16 atoms, 50 k-points, light settings) to 23 min (32 atoms, 50 k-points) on 16 vCPUs (Intel Xeon), summing to 55 min.", "r²SCAN+rVV10 single point (32 atoms, 128 k-points, spin-polarised): 37 min on 32 vCPUs (Intel Xeon).", "r²SCAN+rVV10 relaxation (16 atoms, 50 k-points, spin-polarised, 5 steps): 2.8 min on 16 vCPUs (Intel Xeon).", "r²SCAN+rVV10 single point, with its SCF unconverged (32 atoms, 128 k-points, spin-polarised): 20 min on 16 vCPUs (Intel Xeon).", "r²SCAN+rVV10 single point with band energies, 3 runs (16 atoms, spin-polarised): from 81 s (3×3×3 k-mesh, bands at 10 k-points) to 3.8 min (256 k-points, bands at 3 k-points) on 16 vCPUs (Intel Xeon), summing to 8.9 min.", "r²SCAN+rVV10+SOC single point with band energies, 2 runs (16 atoms, 3×3×3 k-mesh): 4.3 min (bands at 10 k-points) and 11 min (with a search for the band edges over many further k-points) on 16 vCPUs (Intel Xeon).", "Together these used 47 vCPU-hours."]}}